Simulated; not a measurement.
{"formula": "Zr2Sb", "space_group": "I4/mmm", "property": "surface energy and work function", "of": {"face": "(1 0 1)", "terminations": ["Zr, with Zr at 0.71 Å and Sb at 1.45 Å beneath it as cut", "Zr, with Sb at 0.74 Å beneath it as cut"]}, "method": {"name": "r²SCAN on a slab", "program": "dft", "known_error": "In our r²SCAN tests, work functions were 0.2 eV too low on average and up to 0.7 (37 faces of 16 crystals), and five elements' mean surface energies within 21% of measurement; compounds' are untested."}, "notes": ["The surface stress is rough: in our test on one face of a metal, it went from 0.8 to 1.9 N/m with the mesh and the thickness.", "The cut breaks 23.5 Zr–Zr (2.92 to 3.74 Å) and 17.6 Zr–Sb (2.99 to 3.02 Å) bonds per nm², for the two new faces together.", "The slab's two sides differ, so its energy and stress are their means, and any pair of numbers is in the order of the terminations.", "The slab is bare and stoichiometric. A learned potential (PET-OMat) chose its cut and starting positions, from which r²SCAN relaxed it, with its middle held. A reconstruction may have been missed, and no other thickness was tried.", "The values leave out spin–orbit coupling."], "values": {"mean_surface_energy_J_per_m2": 1.68, "work_function_eV": [3.07, 3.28], "mean_tensile_surface_stress_averaged_over_directions_N_per_m": 1.0, "outer_atoms_move_out_from_slab_middle_A": [{"Zr": -0.05}, {"Zr": -0.58}]}, "structure": {"cell": {"a": 4.134, "c": 15.928}, "sites": [["Zr", "4c", 0, 0.5, 0], ["Zr", "4e", 0, 0, 0.1769], ["Sb", "4e", 0, 0, 0.3614]], "relaxed_in": "r²SCAN", "starting_structure": "a calculated one from the Materials Project", "slab": {"atoms": 24, "thickness_A": 16.0, "surface_cell": {"a": 4.13, "b": 8.48, "gamma": 104.1}}}, "ground_state": {"method": "r²SCAN", "program": "dft", "energy_above_hull_meV_per_atom": 0, "magnetic_order": "none"}, "notes_on_the_results": {"notes": ["Another cut of this face gives 1.67 J/m²."]}, "run_times": {"this_property": ["The learned potential PET-OMat, first guess at the structure, which DFT may not use (6 atoms): 7 s on 4 vCPUs (Intel Xeon).", "The learned potential PET-OMat, screening and relaxations of candidate slabs, 3 runs (at most 112 atoms): from 39 s (1 face) to 2.9 min (12 faces) on 16 vCPUs (AMD EPYC), summing to 4.3 min.", "r²SCAN relaxation in a fixed cell, 5 runs (cell with vacuum): from 13 s (12 atoms, 81 k-points, 4 steps) to 4.5 min (60 atoms, 21 k-points, 6 steps) on 16 vCPUs (AMD EPYC), summing to 8.6 min.", "r²SCAN single point, 4 runs: from 28 s (12 atoms, 196 k-points, cell with vacuum) to 84 s (6 atoms, 1,666 k-points) on 4 vCPUs (AMD EPYC), summing to 3.8 min.", "r²SCAN single point, 6 runs: from 27 s (12 atoms, 952 k-points) to 2.1 min (48 atoms, 56 k-points, cell with vacuum) on 16 vCPUs (AMD EPYC), summing to 8.2 min.", "Together these used 5.9 vCPU-hours.", "These runs were for 5 cuts of its faces together."]}}